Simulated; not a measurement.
{"formula": "YBO2Se", "space_group": "Cmc2_1", "property": "Seebeck coefficient against doping and temperature", "of": {"carriers": "electrons"}, "method": {"name": "Boltzmann equation at a constant relaxation time, on HSE06's bands with spin–orbit coupling, as our own script fitted them to its levels and r²SCAN's", "program": "The DFT code and BoltzTraP2 26.3.1", "known_error": "In our only tests with gaps over 1 eV in r²SCAN, on three oxides and TiCoSb, whose gaps reach 2.2 eV, it fell short of all 14 measured coefficients, typically by a third. Our checks add no k-points between the lines that a note describes, so a value can occasionally be off by several times what they show, above all where many bands cross near an edge, as in a supercell."}, "notes": ["Each mass is that of one parabolic band with as many electrons and the same conductivity or Seebeck coefficient.", "The values without an axis are for grains of all orientations side by side.", "While one sign of carrier conducts, the coefficient depends on how the relaxation time changes with energy, and not on its length. The second set of values has scattering in proportion to the density of states, which in doped crystals missed measurements by more, nearly always falling short, and sometimes had the wrong sign.", "Doping only moves the Fermi level in the static crystal's bands, which is crude at 10²¹ per cm³. Phonon drag and polarons are left out, and whether the crystal can be so doped or so heated isn't calculated.", "The remaining notes are on the crystal's structure and ground state.", "The gap in r²SCAN is typically 20 to 30% too narrow, by our tests."], "caution": "Some of these results are doubtful; see the notes after them.", "values": {"net_doping_per_cm3": [1e+18, 1e+19, 1e+20, 1e+21], "seebeck_coefficient_microvolt_per_K": {"300 K": [-590, -393, -203, -63], "600 K": [-680, -482, -286, -114], "900 K": [-731, -532, -336, -151]}, "seebeck_coefficient_with_scattering_by_density_of_states_microvolt_per_K": {"300 K": [-546, -349, -162, -37], "600 K": [-632, -434, -241, -87], "900 K": [-688, -490, -294, -125]}, "seebeck_coefficient_by_axis_microvolt_per_K": {"a": {"300 K": [-605, -407, -216, -76], "600 K": [-701, -503, -307, -132], "900 K": [-754, -555, -358, -170]}, "b": {"300 K": [-572, -374, -183, -21], "600 K": [-637, -438, -241, -47], "900 K": [-668, -469, -270, -70]}, "c": {"300 K": [-583, -385, -196, -59], "600 K": [-670, -472, -277, -103], "900 K": [-716, -517, -320, -133]}}, "conductivity_over_relaxation_time_1e18_per_ohm_m_s": {"300 K": [0.023, 0.23, 2.4, 23], "600 K": [0.023, 0.23, 2.3, 23], "900 K": [0.023, 0.23, 2.3, 22]}, "conductivity_over_relaxation_time_by_axis_1e18_per_ohm_m_s": {"a": {"300 K": [0.033, 0.33, 3.4, 42], "600 K": [0.038, 0.38, 3.8, 43], "900 K": [0.041, 0.41, 4.1, 45]}, "b": {"300 K": [0.018, 0.18, 1.7, 11], "600 K": [0.014, 0.14, 1.4, 8.5], "900 K": [0.011, 0.11, 1.0, 6.9]}, "c": {"300 K": [0.02, 0.2, 1.9, 17], "600 K": [0.018, 0.18, 1.8, 16], "900 K": [0.017, 0.17, 1.7, 15]}}, "fermi_level_above_the_conduction_band_bottom_eV": {"300 K": [-0.11, -0.05, 0.02, 0.17], "600 K": [-0.28, -0.16, -0.03, 0.15], "900 K": [-0.47, -0.29, -0.1, 0.13]}, "conductivity_mass_in_electron_masses": {"300 K": [1.2, 1.2, 1.2, 1.2], "600 K": [1.2, 1.2, 1.2, 1.2], "900 K": [1.2, 1.2, 1.2, 1.3]}, "seebeck_mass_in_electron_masses": {"300 K": [2.1, 2.1, 2.1, 2.2], "600 K": [2.1, 2.1, 2.1, 2.1], "900 K": [2.1, 2.1, 2.1, 2.1]}, "highest_power_factor_over_relaxation_time_1e10_W_per_m_K2_s": {"300 K": 11, "600 K": 30, "900 K": 51}, "doping_at_that_power_factor_per_cm3": {"300 K": 3e+20, "600 K": 7e+20, "900 K": 1e+21}, "seebeck_coefficient_at_that_power_factor_microvolt_per_K": {"300 K": -131, "600 K": -139, "900 K": -151}, "gap_of_these_bands_eV": 3.23}, "structure": {"cell": {"a": 5.635, "b": 16.49, "c": 4.18}, "sites": [["Y", "4a", 0, 0.1805, 0], ["B", "4a", 0, 0.0403, 0.4118], ["O", "4a", 0, 0.0315, 0.0808], ["O", "4a", 0, 0.116, 0.5155], ["Se", "4a", 0, 0.31, 0.5076]], "relaxed_in": "r²SCAN", "starting_structure": "a calculated one from the Open Quantum Materials Database"}, "ground_state": {"method": "r²SCAN", "program": "dft", "energy_above_hull_meV_per_atom": 0, "magnetic_order": "none"}, "notes_on_the_results": {"notes": ["The bands are r²SCAN's, corrected by a fit to HSE06's own levels at 56 k-points. Near the edges the fit misses a point that is left out of it by about 1 meV, on average.", "The bands have a gap of 3.23 eV, against a gap of 2.72 eV in r²SCAN with spin–orbit coupling.", "Within 0.3 eV of their bottom, the conduction bands have minima at the zone-boundary point k = (0, 0, 0.5) (one valley, shared by 2 bands). Here k is in the reciprocal axes of the conventional cell. Valleys with a barrier of under 15 meV between them count as one. Where two bands cross, the interpolation can make the crossing look like a valley.", "The sums count the calculated bands' states within 1.2 eV of the band edges, with BoltzTraP2's limit on the Fermi function's argument (fd._FD_XMAX) set to 60. For the second set, our script finds the mean squared velocity at each energy in bins of 0.005 meV, on up to eight randomly shifted k-meshes.", "BoltzTraP2 interpolated the bands from 562 k-points that symmetry leaves distinct, and misses further points near the edges by about 1 meV. The crystal's lattice planes lie up to 8.2 Å apart, so each k-point near a band edge was put on a line of 16 across the zone, at right angles to those planes. As a check, the sums were repeated with lines of half as many, and with a Fourier series that is smoother from one line to the next, each time with other random shifts. That changes the given tables of Seebeck coefficients and conductivities by 2% or less, with a coefficient's size taken as at least 86 μV/K and at most 500.", "The highest power factor is sought among the dopings of 10¹⁷ to 10²¹ per cm³ that give the coefficient the carriers' own sign, and leave the Fermi level within 0.5 eV of the gap. At 900 K it is still rising at one of those limits."]}, "run_times": {"this_property": ["r²SCAN+SOC single point with band energies, 8 runs (10 atoms, 48 k-points): from 12 s (bands at 8 k-points) to 4.3 min (bands at 145 k-points) on 16 vCPUs, summing to 7.8 min.", "Gaussian-process model of a hybrid's correction to the bands, 3 runs: 2 s each on 4 vCPUs (AMD EPYC), summing to 6 s.", "HSE06+SOC single point with band energies, 2 runs (10 atoms, 18 k-points, light settings): 3.2 min (bands at 20 k-points) and 3.6 min (bands at 28 k-points) on 16 vCPUs (AMD EPYC).", "BoltzTraP2, band interpolation and Boltzmann transport, 3 runs (10 atoms, 14 bands): from 20 s (562 irreducible k-points) to 30 s (400 irreducible k-points) on 4 vCPUs (AMD EPYC), summing to 80 s.", "BoltzTraP2, band interpolation and search for valleys (10 atoms, 14 bands, 279 irreducible k-points): 4 s on 4 vCPUs (AMD EPYC).", "Together these used 4.0 vCPU-hours."]}}